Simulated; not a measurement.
{"property": "binding energies and charge levels of a defect pair", "host": "zinc-blende ZnS", "formula": "ZnS", "space_group": "F-43m", "defect": "Cl on a site of S next to a vacancy of S", "symbol": "Cl_S–v_S", "method": "The defects' values and the gaps are calculated by DFT, and not measured. The main ones are the hybrid HSE06's, with r²SCAN's beside them where those were obtained. The program is the DFT code, a plane-wave PAW code, at 420 eV, with one mean-value k-point in each supercell. In every functional the cell is held at r²SCAN's lattice, and the host's sites and the distances between them are r²SCAN's. At each charge r²SCAN relaxed many starts in the small cell (sites, bonds made or broken, spins and random moves), and the best of those in the main cell. HSE06 then relaxed the best few at the charges that might be stable, with further starts where a carrier might settle on one atom. Charged cells have Kumagai and Oba's correction (Phys. Rev. B 89, 195205), by our own code, with the static permittivity. Band edges are the perfect crystal's in the same functional, a hybrid's from a coarse mesh plus r²SCAN's change to a fine one, and they aren't shifted to the measured gap. As a check of the size, r²SCAN's lowest structures were relaxed again in the large cell. There is no spin–orbit coupling, dispersion term or vibrational energy. Each run's spin is collinear and fixed. Open shells with no net spin were tried only on dangling bonds in a covalent crystal, or where some moments had turned over by themselves. Holes on separate anions were mostly tried only with parallel spins, so their net spin is undecided.", "known_error": "Against 60 measured levels of pairs, most of them in Si and none a deep one in an oxide, this method's HSE06 missed by 0.09 eV on average and by at most 0.42, so close levels or spins may be in the wrong order, and 14 of the 60 came out metastable or at or beyond a band's edge. Against 18 measured binding energies HSE06 missed by 0.21 eV on average and by at most 0.74, nearly always binding too strongly. Other functionals' values weren't checked against measurements. Levels in wide-gap oxides and nitrides are probably less sure, since they move with the share of exact exchange. The large cell moved about 95% of r²SCAN's levels and bindings by 0.09 eV or less, though it tends to move a layered host's further. Searching 61 defects again, with three times the random moves, found a lower state in HSE06 for 5 of them, by 0.2 to 0.5 eV, and at 7 of 183 stable charges.", "definitions": "The two parts are nearest neighbours of their kinds of site, and an interstitial lies beside its partner or on an atom beside it. A binding energy is the separate parts' energy less the pair's, so it's positive where they attract. At a fixed charge the parts share it in the cheapest way that their counted states allow, which may leave a hole (h⁺) or an electron (e⁻) to the crystal. At a given Fermi level each has its own stable charge, and electrons come and go at that level. A neutral defect is the lowest of its neutral state and its charged ones with their carriers given to the crystal, at the band's edge or self-trapped. Each charge has the lowest sites, shape and spin that were found for it, so a level may join states on unlike sites. Levels are thermodynamic. Stable charges, structures and unlabelled values are HSE06's. A level at or just beyond an edge is of a localised state, and may lie inside the real gap, above all where HSE06's is too narrow. Another functional's values are for the same charges, from its own valence band, and may lie outside its own gap. They're left out where no such state was obtained in it, or its lowest isn't counted. A state isn't counted if a carrier has over 30% of its weight spread on the far half of the atoms, so shallow, hydrogen-like levels are missing, and such a donor or acceptor shows as charged across the gap. Nor is one in which the host breaks down at an extreme charge, by joining its anions with more holes than the parts bring or by further atoms leaving their sites, though most that have a milder charge's shape do count, as do most pairs with v_O at +2. Such states weren't searched in full. A state's energy is its cell's less the perfect cell's, with its electrons exchanged at the valence band's top and no reservoir for its atoms. Its nearest atoms are in Å from its middle. An atom's moment is the spin in its share of the cell, which can be a neighbour's dangling bond's. A small v is a vacancy.", "notes_with_values_in_HSE06_unless_they_name_another_method": ["Some of these results are doubtful; see the notes after them."], "band_gap_eV": {"HSE06": 3.37, "r2SCAN": 2.7}, "binding_energies": {"at_fixed_charge": [{"reaction": "Cl_S(+1) + v_S(+2) → Cl_S–v_S(+3)", "binding_eV": {"HSE06": -0.85, "r2SCAN": -0.83, "r2SCAN_in_the_large_cell": -0.83}}, {"reaction": "Cl_S(+1) + v_S(0) → Cl_S–v_S(+1)", "binding_eV": {"HSE06": 0.2, "r2SCAN": 0.22, "r2SCAN_in_the_large_cell": 0.22}}, {"reaction": "Cl_S(+1) + v_S(-1) → Cl_S–v_S(0)", "binding_eV": {"HSE06": 0.74, "r2SCAN": 0.74, "r2SCAN_in_the_large_cell": 0.73}}, {"reaction": "Cl_S(+1) + v_S(-2) → Cl_S–v_S(-1)", "binding_eV": {"HSE06": 1.15, "r2SCAN": 1.14, "r2SCAN_in_the_large_cell": 1.12}}], "by_fermi_level_in_HSE06": [{"fermi_level": "the valence band's top", "reaction": "Cl_S(+1) + v_S(+2) → Cl_S–v_S(+3)", "binding_eV": {"HSE06": -0.85}}, {"fermi_level": "mid-gap", "reaction": "Cl_S(+1) + v_S(0) → Cl_S–v_S(+1)", "binding_eV": {"HSE06": 0.2}}, {"fermi_level": "the conduction band's bottom", "reaction": "Cl_S(+1) + v_S(-2) → Cl_S–v_S(-1)", "binding_eV": {"HSE06": 1.15}}], "between_neutral_defects_in_HSE06": {"binding_eV": {"HSE06": 1.01}, "with_their_carriers_in_the_crystal": ["Cl_S(+1)"]}}, "stable_charges_in_HSE06": [3, 1, 0, -1], "charge_transition_levels": [{"transition": "(+3/+1)", "above_valence_band_eV": {"HSE06": 1.09, "r2SCAN": 0.64, "r2SCAN_in_the_large_cell": 0.64}, "below_conduction_band_in_HSE06_eV": 2.28}, {"transition": "(+1/0)", "above_valence_band_eV": {"HSE06": 2.57, "r2SCAN": 1.99, "r2SCAN_in_the_large_cell": 1.99}, "below_conduction_band_in_HSE06_eV": 0.81}, {"transition": "(0/-1)", "above_valence_band_eV": {"HSE06": 2.72, "r2SCAN": 2.15, "r2SCAN_in_the_large_cell": 2.16}, "below_conduction_band_in_HSE06_eV": 0.65}], "levels_of_metastable_charges_between": [{"transition": "(+3/+2)", "above_valence_band_eV": {"HSE06": 1.49, "r2SCAN": 1.02}, "below_conduction_band_in_HSE06_eV": 1.88}, {"transition": "(+2/+1)", "above_valence_band_eV": {"HSE06": 0.69, "r2SCAN": 0.27}, "below_conduction_band_in_HSE06_eV": 2.68}], "parts_alone": {"Cl_S": {"stable_charges_in_HSE06": [1], "charge_transition_levels": [], "levels_at_or_just_beyond_an_edge_in_HSE06": [{"transition": "(+1/-1)", "above_valence_band_eV": {"HSE06": 3.39, "r2SCAN": 2.84, "r2SCAN_in_the_large_cell": 2.84}, "below_conduction_band_in_HSE06_eV": -0.02}]}, "v_S": {"stable_charges_in_HSE06": [2, 0, -1, -2], "charge_transition_levels": [{"transition": "(+2/0)", "above_valence_band_eV": {"HSE06": 1.62, "r2SCAN": 1.17, "r2SCAN_in_the_large_cell": 1.16}, "below_conduction_band_in_HSE06_eV": 1.75}, {"transition": "(0/-1)", "above_valence_band_eV": {"HSE06": 3.1, "r2SCAN": 2.51, "r2SCAN_in_the_large_cell": 2.51}, "below_conduction_band_in_HSE06_eV": 0.27}, {"transition": "(-1/-2)", "above_valence_band_eV": {"HSE06": 3.14, "r2SCAN": 2.54, "r2SCAN_in_the_large_cell": 2.55}, "below_conduction_band_in_HSE06_eV": 0.24}], "levels_of_metastable_charges_between": [{"transition": "(+2/+1)", "above_valence_band_eV": {"HSE06": 2.04, "r2SCAN": 1.58, "r2SCAN_in_the_large_cell": 1.58}, "below_conduction_band_in_HSE06_eV": 1.34}, {"transition": "(+1/0)", "above_valence_band_eV": {"HSE06": 1.2, "r2SCAN": 0.76, "r2SCAN_in_the_large_cell": 0.75}, "below_conduction_band_in_HSE06_eV": 2.17}]}}, "states": [{"method": "HSE06", "charge": 3, "stable_for_fermi_levels_eV": [0.0, 1.09], "net_spin_μB": 0, "structure": "One Cl lies on a 4-fold site of S, with 4 Zn at 2.33 to 2.72 Å. A 4-fold site of S is empty, 3.77 Å from the Cl.", "energy_eV": {"HSE06": 724.865}, "of_which_Kumagai_Oba_correction_eV": 1.085, "nearest_atoms": ["Cl -1.33 0.00 1.33", "Zn -0.31 1.82 0.30", "Zn 0.15 -1.50 2.91", "Zn -2.91 -1.50 -0.15", "Zn -2.92 1.54 2.91", "Zn 3.01 1.68 -3.01", "Zn 3.03 -1.67 0.34", "Zn -0.34 -1.67 -3.03"]}, {"method": "HSE06", "charge": 2, "stable_for_fermi_levels_eV": null, "net_spin_μB": 1, "structure": "One Cl lies on a 4-fold site of S, with 4 Zn at 2.51 to 2.67 Å. A 4-fold site of S is empty, 3.80 Å from the Cl. Its largest moments, in μB, are 0.47 on Zn.", "energy_eV": {"HSE06": 726.356}, "of_which_Kumagai_Oba_correction_eV": 0.445}, {"method": "HSE06", "charge": 1, "stable_for_fermi_levels_eV": [1.09, 2.57], "net_spin_μB": 0, "structure": "One Cl lies on a 4-fold site of S, with 4 Zn at 2.49 to 2.84 Å. A 4-fold site of S is empty, 3.83 Å from the Cl. Of the host's other atoms, these have drawn together: Zn–Zn from 3.81 to 2.88 Å and Zn–Zn from 3.81 to 2.88 Å.", "energy_eV": {"HSE06": 727.048}, "of_which_Kumagai_Oba_correction_eV": 0.088, "nearest_atoms": ["Cl -1.36 -1.35 0.02", "Zn 0.51 0.51 -1.01", "Zn 0.18 2.43 1.11", "Zn 2.43 0.17 1.11", "Zn -2.81 0.09 1.44", "Zn 0.09 -2.81 1.44", "Zn -2.80 -2.80 -1.45", "Zn 2.93 2.93 -1.58"]}, {"method": "HSE06", "charge": 0, "stable_for_fermi_levels_eV": [2.57, 2.72], "net_spin_μB": 1, "structure": "One Zn lies between the sites, with 2 S at 2.47 Å and 3 Zn at 2.58 to 2.90 Å. One Cl lies on a 4-fold site of S, with 3 Zn at 2.45 to 2.46 Å. A 4-fold site of S is empty, 1.45 Å from the Zn and 3.89 Å from the Cl. A 4-fold site of Zn is empty, 1.14 Å from the Zn and 2.43 Å from the Cl. The two empty sites are 2.33 Å apart. Those two atoms are 3.37 Å apart. Of the host's other atoms, these have drawn together: Zn–Zn from 3.81 to 2.84 Å. Its largest moments, in μB, are 0.20 on Zn, 0.19 on Zn, 0.13 on Zn and 0.13 on Zn.", "energy_eV": {"HSE06": 729.617}, "of_which_Kumagai_Oba_correction_eV": 0, "nearest_atoms": ["Zn 0.61 0.61 -0.60", "Cl -1.59 -1.59 0.69", "Zn 2.12 0.11 1.83", "Zn 0.11 2.12 1.83", "S 1.14 -1.39 -1.94", "S -1.39 1.14 -1.94", "Zn 2.43 2.43 -0.83", "Zn -2.98 -2.98 -0.78", "Zn -2.98 -0.12 2.08", "Zn -0.12 -2.98 2.08"], "next_state_found": {"method": "HSE06", "higher_by_eV": {"HSE06": 0.15}, "net_spin_μB": 1, "structure": "One Cl lies on a 4-fold site of S, with 4 Zn at 2.46 to 3.00 Å. A 4-fold site of S is empty, 3.90 Å from the Cl. Of the host's other atoms, these have drawn together: Zn–Zn from 3.81 to 2.68 Å, Zn–Zn from 3.81 to 2.84 Å, Zn–Zn from 3.81 to 2.84 Å and Zn–Zn from 3.81 to 2.87 Å. Its largest moments, in μB, are 0.18 on Zn, 0.18 on Zn, 0.18 on Zn and 0.12 on Zn."}}, {"method": "HSE06", "charge": -1, "stable_for_fermi_levels_eV": [2.72, 3.37], "net_spin_μB": 0, "structure": "One Zn lies between the sites, with 1 Zn at 2.39 Å and 2 S at 2.46 Å. One Cl lies on a 4-fold site of S, with 3 Zn at 2.44 to 2.47 Å. A 4-fold site of S is empty, 1.65 Å from the Zn and 3.88 Å from the Cl. A 4-fold site of Zn is empty, 1.19 Å from the Zn and 2.42 Å from the Cl. The two empty sites are 2.33 Å apart. Those two atoms are 3.52 Å apart. Of the host's other atoms, these have drawn together: Zn–Zn from 3.81 to 2.47 Å.", "energy_eV": {"HSE06": 732.341}, "of_which_Kumagai_Oba_correction_eV": 0.186, "nearest_atoms": ["Zn 0.64 0.64 -0.79", "Cl -1.59 -1.59 0.76", "Zn 0.24 1.98 2.01", "Zn 2.00 0.24 2.01", "Zn 2.33 2.33 -0.82", "S 1.13 -1.48 -1.96", "S -1.48 1.13 -1.96", "Zn -2.97 -2.97 -0.71", "Zn -2.99 -0.12 2.16", "Zn -0.12 -2.99 2.16"], "next_state_found": {"method": "HSE06", "higher_by_eV": {"HSE06": 0.12}, "net_spin_μB": 0, "structure": "One Cl lies on a 4-fold site of S, with 4 Zn at 2.42 to 2.93 Å. A 4-fold site of S is empty, 3.99 Å from the Cl. Of the host's other atoms, these have drawn together: Zn–Zn from 3.81 to 2.46 Å and Zn–Zn from 3.81 to 2.44 Å."}}], "search": {"charges_tried": [-3, -2, -1, 0, 1, 2, 3, 4, 5], "r2SCAN_relaxations_in_the_small_cell": 384, "r2SCAN_relaxations_in_the_main_cell": 45, "HSE06_relaxations": 15}, "host_crystal": {"lattice": "relaxed in r²SCAN", "primitive_cell_Å": ["2.6945 -2.6945 0.0000", "-2.6945 0.0000 -2.6945", "2.6945 2.6945 0.0000"], "atoms_Å": ["Zn 0.0000 0.0000 0.0000", "S 1.3472 -1.3472 -1.3472"], "static_permittivity_in_r2SCAN_xx_yy_zz": [8.5, 8.5, 8.5], "supercells": {"small": {"atoms": 64, "nearest_image_Å": 10.8}, "main": {"atoms": 216, "nearest_image_Å": 16.2, "matrix": [[-3, 0, 3], [-3, 0, -3], [-3, -6, -3]], "k_point": [0.23, -0.23, -0.25]}, "large": {"atoms": 512, "nearest_image_Å": 21.6}}}, "notes_on_the_results": {"notes_with_values_in_HSE06_unless_they_name_another_method": ["Cl_S–v_S(0) has more of the host's atoms off their sites than at +3, so its further carriers may be held by the rearranged host as much as by the defect.", "Cl_S–v_S(-1) has more of the host's atoms off their sites than at +3, so its further carriers may be held by the rearranged host as much as by the defect.", "Cl_S(-1) has more of the host's atoms off their sites than at +1, so its further carriers may be held by the rearranged host as much as by the defect."]}, "run_times": ["search of many r²SCAN relaxations, four at a time, in the small cell, 14 runs (63 to 64 atoms): 553 to 1,742 s each on 16 vCPUs (AMD EPYC).", "r²SCAN relaxation, in the main cell, 47 runs: 4 to 12 s each on one H100.", "HSE06 band edges, in the primitive cell (2 atoms): 10 s on 32 vCPUs (AMD EPYC).", "r²SCAN band edges, in the primitive cell, 2 runs (2 atoms): 5 to 21 s each on 32 vCPUs (AMD EPYC).", "HSE06 relaxation, in the main cell, 16 runs: 10 to 32 s each on one H100.", "r²SCAN relaxation, in the large cell, 5 runs: 10 to 23 s each on one H100."]}